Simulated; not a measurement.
{"formula": "ZnWN2", "space_group": "P6_3mc", "property": "core-level shift in X-ray photoemission", "of": {"line": "W 4f", "reference": "tungsten, in space group 229"}, "method": {"name": "r²SCAN without spin–orbit coupling, with a core electron lifted to the Fermi level on one atom in a supercell of 72 atoms, and the valence electrons relaxed (ΔSCF). Our own script subtracts the reference crystal's result", "program": "VASP 6.6.1", "known_error": "In our tests on 43 lines of metals it missed the measured shifts by 0.3 eV on average, and Pd's and Pt's in intermetallics were about 0.6 too high."}, "notes": ["A positive shift is a higher binding energy than the reference's. The initial-state part is from the level's depth in the ground state, and the screening part is positive where the hole is screened less well than in the reference. Satellites, vibrations and surfaces are left out.", "The level's depth is from the crystal's own cell, and the screening part from two runs of the supercell with the same settings, with the hole and without. There the hole's atom is a species of its own, and the others may have softer PAW files.", "The reference was calculated at its measured structure."], "caution": "Some of these results are doubtful; see the notes after them.", "structure": {"cell": {"a": 2.917, "c": 11.454}, "sites": [["Zn", "2b", "1/3", "2/3", 0], ["W", "2b", "1/3", "2/3", 0.23], ["N", "2b", "1/3", "2/3", 0.6132], ["N", "2b", "1/3", "2/3", 0.8362]], "relaxed_in": "r²SCAN", "starting_structure": "a guess, made by putting other elements into another crystal's structure, and relaxing or resizing it with learned potentials"}, "values": {"binding_energy_from_the_fermi_level_eV": 32.97, "binding_energy_shift_eV": 1.57, "initial_state_part_eV": 1.27, "screening_part_eV": 0.3, "counted_from": "the Fermi level", "reference_counted_from": "the Fermi level"}, "ground_state": {"method": "r²SCAN", "program": "our DFT code", "energy_above_hull_meV_per_atom": 12, "magnetic_order": "none"}, "notes_on_the_results": {"notes": ["The supercell has few carriers with which to screen the hole, and its Fermi level rises by 0.2 eV, so the energy may be too high by up to that much.", "The remaining notes are on the crystal's structure and ground state.", "The ground state's bands, in r²SCAN, touch or overlap only slightly, and that functional can close a real gap."]}, "run_times": {"this_property": ["VASP, r²SCAN ground state with its core levels, 2 runs: 26 s (1 atom, 24×24×24 k-mesh) and 47 s (8 atoms, 1,445 k-points) on 16 vCPUs (AMD EPYC).", "VASP, r²SCAN ΔSCF core-level binding energy from a ground state and a core-hole run, 2 runs: 5.2 min (27 atoms, 4×4×4 k-mesh) and 20 min (72 atoms, 48 k-points) on 16 vCPUs.", "Together these used 7.1 vCPU-hours.", "Its runs, timed or not, include those on its reference."]}}